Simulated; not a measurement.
{"formula": "RhAuGe2", "space_group": "R-3m", "property": "Bader charges", "method": {"name": "r²SCAN, with Bader's analysis of the density", "program": "our DFT code", "known_error": "In our tests on over 100 crystals, our DFT code's and VASP's mean charges of an element differed by 0.01 e in the median, and by about 0.3 e at most, in perchlorates, where our DFT code's match a calculation with all the electrons."}, "notes": ["A Bader charge is not an oxidation state: in a salt it's usually smaller, and in an alloy it also counts how the atoms share the space.", "Our own script averages the atoms' charges, and gives any maximum of the density on a bond between two like atoms of a non-metal or metalloid to those atoms.", "Electrons between the atoms, as in an electride, count as an atom's unless the density has a maximum there.", "The values leave out spin–orbit coupling."], "structure": {"cell": {"a": 3.057, "c": 25.646}, "sites": [["Rh", "3a", 0, 0, 0], ["Au", "3b", 0, 0, 0.5], ["Ge", "6c", 0, 0, 0.4036]], "relaxed_in": "r²SCAN", "starting_structure": "a calculated one from the Alexandria database"}, "values": {"mean_charges_e": {"Rh": -0.45, "Au": -0.24, "Ge": 0.35}, "mean_basin_volumes_Å3": {"Rh": 16.3, "Au": 21.4, "Ge": 15.7}}, "ground_state": {"method": "r²SCAN", "program": "our DFT code", "energy_above_hull_meV_per_atom": 141, "magnetic_order": "none"}, "run_times": {"this_property": ["Our DFT code, r²SCAN single point with Bader charges (4 atoms, 3,456 k-points): 42 s on 4 vCPUs (Intel Xeon)."]}}